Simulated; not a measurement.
{"formula": "Ba3ZnSb2O9", "space_group": "P6_3/mmc", "property": "vacancy", "of": {"defect": "Zn vacancy", "charge": 0}, "method": {"name": "r²SCAN supercell, relaxed in a fixed cell", "program": "dft", "known_error": "In 25 pure metals the vacancy's energy was 0.3 eV from the measured one on average and up to 1.1 eV off, and five vacancies other than O's in compounds with a gap were 0.2 to 1.1 eV too low; no alloy or metallic compound was checked, and of magnetic compounds only two oxides, whose O vacancies were 0.3 and 0.9 eV too high."}, "notes": ["It is in a supercell of 90 atoms that repeats every 10.2 Å.", "In the compound the chemical potential of Zn is at most its element's, and wherever it is lower, the vacancy costs less by as much.", "Only the neutral defect was calculated, though in a crystal with a gap a charged one may cost less.", "The values leave out spin–orbit coupling.", "The remaining notes are on the crystal's structure and ground state.", "The gap in r²SCAN is typically 20 to 30% too narrow, by our tests."], "caution": "Some of these results are doubtful; see the notes after them.", "structure": {"cell": {"a": 5.865, "c": 14.493}, "sites": [["Ba", "2b", 0, 0, 0.25], ["Ba", "4f", "1/3", "2/3", 0.088], ["Zn", "2a", 0, 0, 0], ["Sb", "4f", "1/3", "2/3", 0.6516], ["O", "6h", 0.5185, 0.037, 0.25], ["O", "12k", 0.1693, 0.3386, 0.5841]], "relaxed_in": "r²SCAN", "starting_structure": "a measured one from the Crystallography Open Database"}, "values": {"formation_energy_with_its_atom_put_in_its_element_eV": 6.83, "the_same_with_no_atom_moved_eV": 7.78, "element_as": "hcp Zn (space group P6_3/mmc)", "change_of_net_moment_muB": null}, "ground_state": {"method": "r²SCAN", "program": "dft", "energy_above_hull_meV_per_atom": 0, "magnetic_order": "none"}, "notes_on_the_results": {"notes": ["Relaxing moves the nearest atoms: 6 O by 0.12 Å outwards.", "It has no moment. A state with 1.8 μB lies 0.02 eV lower in this cell. It was set aside, since it lies higher once each has its estimated correction for band filling. That estimate is rough for such a vacancy, so its moment is unsure. The crystal's gap in r²SCAN is 3.08 eV, and the vacancy leaves 2.0 holes in the valence band or near it. Electrons or holes crowd the band of so small a cell, and an estimate of that, 0.21 eV, has been taken off the energy. Even so, the vacancy's energy can lie 0.5 eV from a lone one's.", "Many real oxides, nitrides and halides trap a hole on one or two anions beside a cation's vacancy, and a functional without exact exchange tends to spread it. So such a vacancy's empty levels may lie much deeper in the gap, and nothing here shows that it is a shallow acceptor.", "A learned potential (PET-OMat) gave DFT its first guess, and found no other low minimum by pushing the atoms around this vacancy. Two further starting structures for DFT had a new bond between two of the vacancy's anions. Those gave no clearly lower form. Also relaxed: the same site from a starting structure with bonded anions, 0.65 eV higher (its largest move is O's 0.82 Å and its shortest new contact is O–O at 1.51 Å)."]}, "run_times": {"this_property": ["The learned potential PET-OMat, relaxations of a supercell with a vacancy (89 atoms, 1 defect position): 48 s on 16 vCPUs (AMD EPYC).", "r²SCAN relaxation in a fixed cell, 6 runs (2×2×2 k-mesh): from 20 s (89 atoms, 4 steps) to 70 s (89 atoms, spin-polarised, 5 steps) on 16 vCPUs (AMD EPYC), summing to 4.2 min.", "r²SCAN single point, 8 runs (89 atoms): from 16 s (2×2×2 k-mesh) to 53 s (2×2×2 k-mesh, spin-polarised) on 16 vCPUs (AMD EPYC), summing to 4.2 min.", "r²SCAN single point, 2 runs (30 atoms): 16 s (24 k-points) and 21 s (54 k-points) on 4 vCPUs (AMD EPYC).", "Together these used 2.5 vCPU-hours.", "Its runs, timed or not, include those on the perfect crystal, but not any shared ones behind its element's energy."]}}